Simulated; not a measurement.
{"formula": "NdPt2", "space_group": "Fd-3m", "property": "orbital make-up of the electronic states", "method": {"name": "r²SCAN, with Löwdin's projections of the states", "program": "our DFT code", "known_error": "In our tests on 61 crystals, our DFT code and VASP agreed within 0.05 eV on a centre and 1 point on a share nine times in ten, but another choice of orbitals often changes a share by 10 to 60% of itself, and typically moves a centre by 0.1 eV, or by 0.3 for an early metal's d and 0.7 for a metal's p."}, "notes": ["Our DFT code projects the states on free atoms' orbitals, made orthogonal by Löwdin's method, and our own script averages over energy, so counts and shares are approximate.", "A shell's centre is the mean energy of the middle 80% of its filled states, over all its element's atoms, and its marks are the means around their 10% and 90% points. Its count includes its share of the bonds, so a formally empty shell has one too.", "Energies are from the Fermi level, and states are counted down to −12 eV, or −17 for Nd 5d. A shell may have gaps between its marks, so its centre is a mean and needn't be a level. Weight in a distant band can pull a mark far out, and the centre too.", "Densities of states are of both spins, and are converged to about 5%, except beside narrow peaks and in dips. Those at the Fermi level are averaged over about 0.1 eV, so beside a steep edge they take in its tail.", "The rest of the states lies in shells that aren't named, such as most elements' outer s, or in no orbital, as between the atoms. Most metals' empty p shells aren't projected on, so their neighbours' counts and shares take in part of that weight.", "The d shell of Nd is wide enough to take in part of the neighbours' states, so its weight in the filled states and at the Fermi level can be too high.", "These states are calculated without spin–orbit coupling, which would split Pt 5d.", "The remaining notes are on the crystal's structure and ground state.", "Nd is calculated as trivalent, with its 4f electrons held in the core, so their moment and levels are left out. Its PAW file is pslibrary's, regenerated with an added f projector that was set by agreement with VASP.", "The ground state's values with spin–orbit coupling are our DFT code's without it, plus the changes that VASP finds in r²SCAN, since our DFT code can't add it with our PAW files that hold 4f electrons in the core."], "values": {"filled_shells": {"Nd 5d": {"electrons_per_atom": 2.2, "centre_eV": -3.22, "lower_mark_eV": -5.9, "upper_mark_eV": -0.5}, "Pt 5d": {"electrons_per_atom": 8.9, "centre_eV": -3.58, "lower_mark_eV": -5.5, "upper_mark_eV": -1.5}}, "states_at_the_fermi_level_per_eV_per_atom": 0.28, "mean_states_per_eV_per_atom_in_ranges_from_the_fermi_level": {"−1.5 to 0 eV": 0.53, "−0.3 to 0 eV": 0.45, "0 to 0.3 eV": 0.29, "0 to 1.5 eV": 0.72}, "shares_at_the_fermi_level_percent": {"Nd 5d": 37, "Pt 5d": 37, "the rest": 26}, "states_at_the_fermi_level_per_eV_per_atom_of_its_element": {"Nd 5d": 0.31, "Pt 5d": 0.15}}, "structure": {"origin_choice": 2, "cell": {"a": 7.757}, "sites": [["Nd", "8a", 0.125, 0.125, 0.125], ["Pt", "16d", 0.5, 0.5, 0.5]], "relaxed_in": "r²SCAN", "starting_structure": "a measured one from the Crystallography Open Database"}, "ground_state": {"method": "r²SCAN", "program": "our DFT code", "energy_above_hull_meV_per_atom": 0, "magnetic_order_without_4f_moments": "none"}, "notes_on_the_results": {"notes": ["Within 1.5 eV of the Fermi level the density of states, per eV and atom and averaged over about 0.1 eV, is highest (1.24) at +1.25 eV. Within 1.5 eV of the Fermi level it is lowest (0.24) at +0.05 eV."]}, "run_times": {"this_property": ["Our DFT code, r²SCAN single point with density of states (6 atoms, 8×8×8 k-mesh, 15×15×15 k-mesh for the density of states): 21 s on 4 vCPUs (AMD EPYC)."]}}